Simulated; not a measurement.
{"formula": "Rb3NaMn2Br8", "space_group": "P-3m1", "property": "refractive index and optical absorption", "method": {"name": "r²SCAN+U+rVV10 by independent particles, moved to HSE06's gap, without excitons, local fields, phonons or spin–orbit coupling", "program": "dft", "known_error": "We have no test on magnets, and in our tests on 54 other crystals with direct gaps over 1.2 eV, it missed the refractive index measured below the gap by 3% on average."}, "notes": ["In a magnet one shift for all transitions is crude, and those within an ion's own shell, which colour many such crystals, are missing.", "The onsets share the error of HSE06's gap. We have no test on such salts of divalent manganese, and in our tests on ten ionic halides without moments, to which it gave 4 to 6 eV, HSE06 was 1.1 to 2.6 eV narrower than the measured band gap.", "The remaining notes are on the crystal's structure and ground state.", "In our tests on five chlorides and bromides, the gap in r²SCAN with a U was up to 1.5 eV too narrow.", "r²SCAN+U+rVV10 can choose the wrong magnetic order, or give one to a crystal that really has none."], "caution": "Some of these results are doubtful; see the notes after them.", "structure": {"cell": {"a": 7.639, "c": 9.653}, "sites": [["Rb", "1a", 0, 0, 0], ["Rb", "2d", "1/3", "2/3", 0.3953], ["Na", "1b", 0, 0, 0.5], ["Mn", "2d", "1/3", "2/3", 0.8063], ["Br", "2d", "1/3", "2/3", 0.0587], ["Br", "6i", 0.1639, 0.8361, 0.6896]], "relaxed_in": "r²SCAN+U+rVV10 (U = 1.7 eV on Mn)", "starting_structure": "a calculated one from the Alexandria database"}, "values": {"refractive_index_at_long_wavelengths": 1.69, "electronic_permittivity": 2.87, "refractive_index_at_589_nm": 1.72, "refractive_index_at_589_nm_by_polarisation": {"across c": 1.71, "along c": 1.75}, "birefringence_at_long_wavelengths": 0.034, "birefringence_at_589_nm": 0.036, "abbe_number": 32, "onset_of_direct_absorption_at_1_per_μm_eV": 4.86, "onset_above_band_gap_eV": 0.14, "onset_of_direct_absorption_at_10_per_μm_eV": 5.51, "direct_absorption_at_589_nm_per_μm": 0, "efficiency_of_an_ideal_solar_cell_0.5_μm_thick_by_direct_absorption_percent": 0.0}, "ground_state": {"method": "r²SCAN+U+rVV10", "program": "dft", "energy_above_hull_meV_per_atom": 60, "magnetic_order": "antiferromagnetic"}, "notes_on_the_results": {"notes": ["Every transition is moved up by 0.62 eV, which makes the least direct gap 4.72 eV, as in HSE06. That is also its band gap.", "The transition across r²SCAN+U+rVV10's least direct gap is allowed: its Kane energy 2|p|²/m is 1.07 eV, as a mean over polarisations (1.6 across c and 0.00 along c). Another strong transition lies only 0.15 eV higher, and isn't counted.", "Some polarisation reaches 1 per μm at 4.74 eV, and at 5.11 eV all of them do, a spread of 0.37 eV. By axis, it is first reached at 4.80 eV across c and 5.11 eV along c.", "Up to 12 eV, the mean ε₂, smoothed by 0.1 eV, has peaks of 2.3 at 6.2 eV and 4.0 at 8.6 eV.", "The order of its spins splits polarisations that the given structure makes alike, so the spread of the onsets is unsure, and the birefringence may owe something to that order."]}, "run_times": {"this_property": ["HSE06 single point with band energies (28 atoms, 8 k-points, bands at 4 k-points, spin-polarised): 87 s on 32 vCPUs (Intel Xeon).", "r²SCAN+U+rVV10 single point with independent-particle optics (28 atoms, 72 k-points, 308 bands, k·p interpolation between the k-points, spin-polarised): 7.1 min on 16 vCPUs (Intel Xeon).", "r²SCAN+U+rVV10 single point with independent-particle optics (28 atoms, 72 k-points, 1 k-point for the optics, 97 empty bands, spin-polarised): 3.0 min on 16 vCPUs (Intel Xeon).", "Together these used 3.5 vCPU-hours."]}}